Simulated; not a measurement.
{"formula": "Yb2Cl3", "space_group": "C2/m", "property": "relaxed structure and formation energy", "method": {"name": "r²SCAN+rVV10", "program": "our DFT code", "known_error": "On compounds with a large volume per atom in our tests, it missed measured formation enthalpies by 0.06 eV per atom and volumes by 1.7% on average. Its competing phases and elements may have used any of our builds. Put on one zero, their energies agreed within 0.13 meV per atom in nine of ten, but about one magnetic run in fifty ended in another state."}, "notes": ["The values with spin–orbit coupling rest on a further run, with no atom moved and the spins started along c. All the others leave it out. In our tests on six compounds, our DFT code and VASP differed by 0.01 eV per atom on average in the coupling's effect on the formation energy.", "A label such as Yb1 counts that element's sites, in the structure's order.", "The formation energy is relative to fcc Yb and Cl₂ molecules.", "r²SCAN binds trivalent Yb too weakly, by about 0.6 eV for each Yb atom beyond its usual error, and divalent YbCl₂ by 0.4, in our tests against measurement.", "Its two gaps alone don't show whether spin–orbit coupling has inverted the bands.", "With spin–orbit coupling a gap in r²SCAN+rVV10 is usually too narrow, unless the bands are inverted, so it needn't be nearer the real one than the gap without.", "r²SCAN+rVV10 can choose the wrong magnetic order, or give one to a crystal that really has none."], "caution": "Some of these results are doubtful; see the notes after them.", "values": {"formation_energy_eV_per_atom": -2.321, "cohesive_energy_eV_per_atom": 4.0, "band_gap_eV": 0.43, "gap_is_direct": true, "least_direct_gap_eV": 0.43, "density_g_per_cm3": 5.49, "volume_Å3_per_atom": 27.37, "magnetic_order": "antiferromagnetic", "kind_of_order_is_decided_in_this_method": true, "net_moment_μB_per_formula_unit": 0.0, "formation_energy_with_spin_orbit_eV_per_atom": -2.288, "band_gap_with_spin_orbit_eV": 0.19, "dimensions_of_bonding": 3, "is_polar": false, "nearest_neighbours_Å": {"Yb–Cl": 2.68}, "neighbours": {"Yb1": "5 Cl (2 at 2.68, 2 at 2.72 and 1 at 2.82 Å)", "Yb2": "5 Cl (2 at 2.72, 2 at 2.80 and 1 at 2.86 Å)", "Cl1": "3 Yb at 2.72 Å", "Cl2": "4 Yb (1 at 2.72, 2 at 2.80 and 1 at 2.86 Å)", "Cl3": "3 Yb (2 at 2.68 and 1 at 2.82 Å)"}, "shortest_distances_of_other_pairs_Å": {"Yb–Yb": 3.93}, "energy_above_hull_meV_per_atom": null}, "structure": {"cell": {"a": 15.077, "b": 4.082, "c": 9.846, "beta": 115.39}, "sites": [["Yb", "4i", 0.139, 0, 0.3149], ["Yb", "4i", 0.3952, 0, 0.0681], ["Cl", "4i", 0.0521, 0, 0.7291], ["Cl", "4i", 0.2215, 0, 0.1174], ["Cl", "4i", 0.3432, 0, 0.4984]], "relaxed_in": "r²SCAN+rVV10", "before_relaxation": {"source": "a calculated one from the Alexandria database", "space_group": "C2/m", "cell": {"a": 16.752, "b": 4.199, "c": 9.44, "beta": 109.85}, "sites": [["Yb", "4i", 0.0844, 0, 0.2483], ["Yb", "4i", 0.3721, 0, 0.0866], ["Cl", "4i", 0.0723, 0, 0.7238], ["Cl", "4i", 0.2089, 0, 0.1117], ["Cl", "4i", 0.3578, 0, 0.5844]]}}, "notes_on_the_results": {"notes": ["A learned potential took the first steps in at least one of the crystal's relaxations, and DFT finished the one that gave this structure. No distortion of lower symmetry was looked for, except any that an order of spins or orbitals brings, so the crystal may be unstable against one.", "The energy above the hull has no value, since the competing phases weren't searched for spins that no one atom holds, which could lower them too. Nor were the elements, so the formation energy may be too low. The crystal's state without spin lies at least 114 meV per atom above the hull, by our list of measured and predicted phases in the same method, and perhaps much more.", "The crystal's relaxation moved far from the starting structure.", "Through its 5 Cl, Yb1 shares edges with 2 Yb, and corners with 7 Yb (Yb–Cl–Yb 94 to 149°). Through its 5 Cl, Yb2 shares edges with 4 Yb, and corners with 5 Yb (Yb–Cl–Yb 94 to 149°).", "The crystal's strongest bonds, judged by their lengths, formed layers before its relaxation, and now form a three-dimensional network. A bond that joins them, Yb–Cl, has shortened from 4.60 to 2.82 Å.", "The spin density's absolute value adds up to 0.63 μB per formula unit, and the moments within atomic spheres, without their signs, to 0.10. Before it's relaxed, this state lies 4.7 meV per atom below the one without spin, and 4.7 on a finer k-mesh. Another pattern of the spins is too close in energy to rank, so the pattern is in doubt, and with it the bands near the Fermi level. DFT often gives a crystal a spread spin that the real one lacks, so that spin, and any gap that it opens, may not be real.", "The band gap is direct, at the zone-boundary point k = (0.5, 0.5, −0.5). The valence bands are as high at the zone-boundary point k = (1, 0, −0.5), to within 0.01 eV. r²SCAN puts ytterbium's filled 4f states too high, so the real gap may be much wider than r²SCAN's. Here k is in the reciprocal axes of the conventional cell."]}, "run_times": {"relaxation_and_ground_state": ["The learned potential PET-MAD, first guess at the structure, which DFT may not use (10 atoms): 15 s on 4 vCPUs (Intel Xeon).", "Our DFT code, r²SCAN+rVV10 single point, 8 runs (10 atoms): from 7 s (60 k-points, light settings) to 32 s (48 k-points, spin-polarised, light settings) on 4 vCPUs (Intel Xeon), summing to 2.5 min.", "Our DFT code, r²SCAN+rVV10 single point, 10 runs: from 9 s (10 atoms, 160 k-points) to 56 s (20 atoms, 24 k-points, spin-polarised, light settings) on 16 vCPUs (Intel Xeon), summing to 4.4 min.", "Our DFT code, r²SCAN+rVV10 relaxation, 4 runs (10 atoms): from 4 s (36 k-points, 2 steps) to 38 s (64 k-points, 12 steps) on 16 vCPUs (Intel Xeon), summing to 67 s.", "Our DFT code, r²SCAN+rVV10 single point, 22 runs: from 94 s (10 atoms, 24 k-points, light settings) to 20 min (10 atoms, 375 k-points, spin-polarised) on 4 vCPUs (Intel Xeon), summing to 2.0 h.", "Our DFT code, r²SCAN+rVV10 single point (20 atoms, 200 k-points, spin-polarised): 5.9 min on 16 vCPUs (Intel Xeon).", "Our DFT code, r²SCAN+rVV10 relaxation (10 atoms, 144 k-points, spin-polarised, 5 steps): 18 min on 4 vCPUs (Intel Xeon).", "Our DFT code, r²SCAN+rVV10 single point with band energies, 3 runs (10 atoms, spin-polarised): from 4.8 min (48 k-points, bands at 11 k-points) to 10 min (144 k-points, bands at 141 k-points) on 4 vCPUs (Intel Xeon), summing to 25 min.", "Our DFT code, r²SCAN+rVV10+SOC single point with band energies (10 atoms, 48 k-points, bands at 11 k-points): 14 min on 4 vCPUs (Intel Xeon).", "Our DFT code, r²SCAN+rVV10+SOC single point with band energies (10 atoms, 48 k-points, with a search for the band edges over many further k-points): 15 min on 16 vCPUs (Intel Xeon).", "Together these used 19 vCPU-hours."]}}